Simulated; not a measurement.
{"formula": "LaY2Sb3", "space_group": "Immm", "property": "relaxed structure and formation energy", "method": {"name": "r²SCAN+rVV10", "program": "dft"}, "notes": ["A learned potential took the relaxation's first steps, and DFT finished it. No distortion of lower symmetry was looked for, except any that an order of spins or orbitals brings, so the crystal may be unstable against one.", "The values with spin–orbit coupling rest on a further run, with no atom moved. All the others leave it out.", "The hull is built from a list of measured and predicted phases of these elements, in the same method. Most of those were relaxed by a learned potential and then loosely by DFT, which in a few left the potential's cell as it was.", "In our tests the cohesive energies of 22 transition metals missed by 0.4 eV per atom on average, and a compound carries its elements' errors in proportion.", "The states at the Fermi level are averaged over about 0.1 eV.", "A label such as Sb1 counts that element's sites, in the structure's order.", "The formation energy is relative to double hcp La, hcp Y (ferromagnetic in r²SCAN+rVV10, unlike the real metal; the moments lower that metal by about 40 meV per Y atom) and rhombohedral Sb."], "structure": {"cell": {"a": 4.453, "b": 6.321, "c": 13.353}, "sites": [["La", "2a", 0, 0, 0], ["Y", "4i", 0, 0, 0.3351], ["Sb", "2d", 0.5, 0, 0.5], ["Sb", "4j", 0.5, 0, 0.1739]], "relaxed_in": "r²SCAN+rVV10", "before_relaxation": {"source": "a calculated one from the Alexandria database", "space_group": "Immm", "cell": {"a": 4.474, "b": 6.336, "c": 13.39}, "sites": [["La", "2a", 0, 0, 0], ["Y", "4i", 0, 0, 0.3351], ["Sb", "2d", 0.5, 0, 0.5], ["Sb", "4j", 0.5, 0, 0.1736]]}}, "values": {"formation_energy_eV_per_atom": -1.427, "energy_above_hull_meV_per_atom": 16, "cohesive_energy_eV_per_atom": 4.98, "band_gap_eV": 0.0, "states_at_fermi_level_per_eV_per_atom": 0.1, "unenhanced_sommerfeld_coefficient_mJ_per_K2_per_mol_of_atoms": 0.25, "density_g_per_cm3": 6.03, "volume_Å3_per_atom": 31.32, "magnetic_order": "none", "formation_energy_with_spin_orbit_eV_per_atom": -1.431, "band_gap_with_spin_orbit_eV": 0.0, "states_at_fermi_level_with_spin_orbit_per_eV_per_atom": 0.11, "dimensions_of_bonding": 3, "is_polar": false, "nearest_neighbours_Å": {"Y–Sb": 3.1, "La–Sb": 3.16}, "neighbours": {"La": "6 Sb (2 at 3.16 and 4 at 3.22 Å) [octahedron]", "Y": "6 Sb (2 at 3.10, 2 at 3.13 and 2 at 3.16 Å) [octahedron]", "Sb1": "4 Y at 3.13 Å and 2 La at 3.16 Å", "Sb2": "4 Y (2 at 3.10 and 2 at 3.16 Å) and 2 La at 3.22 Å"}, "lowest_mixture_of_other_formulas": [{"formula": "YSb", "space_group": "Fm-3m", "share_of_atoms": 0.667, "formation_energy_eV_per_atom": -1.405, "structure_is_from": "the Materials Project"}, {"formula": "LaSb", "space_group": "Fm-3m", "share_of_atoms": 0.333, "formation_energy_eV_per_atom": -1.52, "structure_is_from": "the Materials Project"}], "energy_above_that_mixture_meV_per_atom": 16}, "notes_on_the_results": {"notes": ["Another structure of this formula, one from OQMD in space group P-3m1, lies 9 meV per atom below the crystal. That structure has a formation energy of −1.436 eV per atom and 31.2 Å³ per atom, and is listed with 6 atoms in its primitive cell. On its own mesh of k-points, that structure's gap is zero in r²SCAN+rVV10.", "No lower state came from starting with parallel spins.", "It has no gap, as the valence and conduction bands overlap, by at least 0.60 eV.", "With spin–orbit coupling it has no gap, as the valence and conduction bands overlap by at least 0.81 eV. Without it there is none, as they overlap by at least 0.60 eV. The two overlaps come from different k-points, so a change in them needn't all be the coupling's."], "on_the_method": {"known_error": "On compounds with a large volume per atom in our tests, it missed measured formation enthalpies by 0.06 eV per atom and volumes by 1.7% on average. Its competing phases and elements may have used any of our builds. Put on one zero, their energies agreed within 0.13 meV per atom in nine of ten, but about one magnetic run in fifty ended in another state."}}, "run_times": {"relaxation_and_ground_state": ["The learned potential PET-MAD, first guess at the structure, which DFT may not use (6 atoms): 16 s on 4 vCPUs (AMD EPYC).", "r²SCAN+rVV10 single point, 5 runs (6 atoms): from 9 s (200 k-points, light settings) to 18 s (480 k-points) on 4 vCPUs (AMD EPYC), summing to 62 s.", "r²SCAN+rVV10 relaxation (6 atoms, 192 k-points, 5 steps): 8 s on 16 vCPUs (AMD EPYC).", "r²SCAN+rVV10 single point with band energies, 2 runs (6 atoms, 243 k-points): 10 s (bands at 220 k-points) and 19 s (bands at 639 k-points) on 16 vCPUs (AMD EPYC).", "r²SCAN+rVV10 single point with band energies (6 atoms, 243 k-points, bands at 20 k-points): 10 s on 4 vCPUs (AMD EPYC).", "r²SCAN+rVV10 single point with density of states (6 atoms, 135 k-points, 1,080-point k-mesh for the density of states): 7 s on 16 vCPUs (AMD EPYC).", "r²SCAN+rVV10+SOC single point with density of states (6 atoms, 135 k-points, 1,080-point k-mesh for the density of states): 21 s on 16 vCPUs (AMD EPYC).", "r²SCAN+rVV10+SOC single point with band energies (6 atoms, 135 k-points, bands at 10 k-points): 13 s on 16 vCPUs (AMD EPYC).", "Together these used 27 vCPU-minutes."]}}